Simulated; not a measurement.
{"material": "amorphous SiO₂/largely crystalline HfO₂ with an oxide layer of Ce, at 10.9×10¹⁴ cations/cm²", "family": "thinner and thicker dipole layers between amorphous silica and largely crystalline hafnia", "design": {"dopant": "Ce", "codopant": null, "share": 50, "cations": 12}, "added_cations_1e14_per_cm2": {"Ce": 10.88}, "method": "Learned potentials made this structure. NEP89 quenched the two films, and PET-MAD relaxed them, and then, with every mass set to 25 u, melted the middle of the stack at 5000 K, held it at 3200 K for 4.5 ps, cooled it to 1400 K in 9 ps and then to 100 K, and relaxed it. r²SCAN at 500 eV (PAW, Γ point, dipole correction) then relaxed it for up to 12 steps, towards 0.12 eV/Å. Atoms tagged 0 stayed where the potentials put them, and those tagged 2 moved as one body. The undoped stacks' and crystalline oxides' values were calculated beforehand in the DFT code, with the same PAW files. A threshold shift is the vacuum step of a blank, which is the same stack with a layer of HfO₂, less this stack's. The blank's layer has as many cations as this one. What HSE06 adds to the blank is taken from a blank with eight. No cell was tested for whether bonds still join the silica to the hafnia.", "check_against_measurements": "At this dose the method failed its check. With La, Al and Y, mean shifts from the blank were 0.37 V off, where predicting no shift gives 0.29, though the three came out in the measured order. From the stack with no layer, which wasn't the check's zero, they were 0.20 V off. The measured values were interpolated or scaled from other doses, and the other elements and quantities are unchecked at this one. No measured shift was compared for Ce.", "limits": "There is no silicon channel, gate metal or fixed charge, and the layer was put at the interface by hand. The potentials have no explicit long-range electrostatics. PET-MAD's energies favour large dipoles more than r²SCAN's do, so it probably exaggerates differences between layers. The slab's free faces can set its gap. The melt's height is fixed by an assumed volume for each oxide, which the added thickness mostly repeats.", "note": "This is one small glass. Its step scatters from glass to glass by 0.6 to 1.2 V, depending on the layer, so only the mean of many is a prediction. A state's shares are as the DFT code divides it among the atoms, and another division would give other shares.", "zero_of_the_shifts": "The blank only adds HfO₂ to HfO₂, which should shift nothing, yet its vacuum step lies 0.41 ± 0.05 V from that of the stack with no layer, for an unknown cause. So the zero of these shifts is unsure by about that much, and those from the blank were mostly more negative than the measured ones.", "threshold_shift_of_all_cells_V": {"mean": -0.742, "standard_error": 0.063, "cells": 125, "mean_from_the_stack_with_no_layer": -0.341}, "r2SCAN": {"vacuum_step_hafnia_less_silica_eV": -0.859, "slab_gap_eV": 1.193, "highest_filled_state_shares": {"Si": 0.0, "O": 0.95, "Hf": 0.04, "Ce": 0.0}, "lowest_empty_state_shares": {"Si": 0.0, "O": 0.03, "Hf": 0.0, "Ce": 0.97}, "threshold_shift_V": -1.256, "largest_force_left_eV_per_angstrom": 0.518, "dopants": {"Ce": {"effective_coordination_number": 5.14, "oxygen_bond_angstrom": 2.238, "share_of_its_oxygens_on_Si": 0.47, "share_of_its_oxygens_on_Hf": 0.45}}, "Si_O_Si_bridges": 37, "oxygens_on_one_Si": 22, "O_O_bonds": 0}, "structure_from_the_learned_potentials": {"cell_angstrom": [10.5, 10.5, 31.0], "elements": "Si O Si O Si O Si Si O O O Si O Si O O O Si O O O O Si O Si O O O O Si O O O O O O Si Si Si Si Si O O O O O Si O O O O O O O O O Si O O O Si Si O O O Si O Si O O Si Si O O Hf Hf O O Hf O Hf O O O O Hf Hf O Hf O Hf O O Hf O O O O O Hf O Hf O O O O Hf O O O O Hf O O Hf O O Hf Hf O O Hf O Hf Hf O Hf O O O Hf O O O Hf O O O O O O Hf Hf O O O O Ce Ce O Ce O O O O O Ce Ce O O O O O Ce Ce O O O Ce Ce Ce O Ce O Ce O O O O O", "tags": "010100001111110111111101100110010010111010000111100000100001010011010010121221122121122112221112211121211111221211112211122212121221221222121222111111111111111111111111111111111111", "positions_angstrom": [[3.743, 9.258, 7.28], [4.024, 10.065, 16.224], [0.996, 9.025, 6.438], [4.255, 1.125, 10.825], [5.669, 6.847, 7.446], [3.729, 0.395, 7.493], [1.188, 6.043, 6.119], [9.689, 3.949, 5.887], [10.036, 10.105, 17.065], [0.78, 2.642, 11.8], [6.756, 2.902, 14.101], [8.617, 0.313, 8.894], [1.773, 7.356, 10.311], [1.385, 3.788, 10.847], [6.398, 7.084, 8.871], [9.123, 3.548, 14.02], [1.516, 9.86, 15.079], [7.69, 4.181, 13.652], [0.275, 4.447, 9.853], [8.29, 9.185, 8.575], [5.151, 3.618, 10.882], [9.763, 8.267, 10.398], [3.985, 4.706, 6.24], [0.151, 1.432, 15.107], [4.691, 0.133, 12.053], [5.349, 4.508, 5.314], [6.988, 3.467, 7.148], [3.332, 10.206, 12.877], [3.95, 1.534, 18.559], [10.188, 5.199, 8.553], [9.614, 4.097, 7.515], [9.081, 0.314, 10.439], [8.946, 6.193, 8.838], [3.477, 3.138, 6.479], [5.131, 3.036, 16.549], [4.702, 2.614, 8.56], [5.841, 6.272, 14.267], [6.692, 8.392, 12.091], [4.182, 2.601, 10.112], [4.295, 1.884, 7.176], [0.724, 0.289, 16.183], [2.595, 9.152, 6.13], [4.532, 5.652, 7.49], [8.241, 4.316, 5.182], [0.747, 9.041, 8.049], [2.643, 3.137, 10.041], [2.666, 6.563, 11.421], [7.486, 7.63, 10.868], [0.764, 4.004, 17.898], [8.18, 1.117, 6.144], [0.695, 7.567, 5.772], [9.844, 1.242, 8.153], [0.072, 10.287, 5.95], [0.232, 5.026, 5.301], [1.237, 9.882, 10.403], [2.716, 5.594, 5.715], [6.854, 4.629, 5.997], [5.634, 1.477, 6.363], [7.288, 1.22, 8.555], [7.469, 4.644, 12.112], [9.772, 1.103, 6.502], [7.384, 6.503, 18.34], [5.046, 8.304, 6.943], [3.22, 8.6, 8.673], [4.737, 5.06, 14.078], [8.428, 7.752, 9.484], [6.85, 6.189, 6.506], [1.73, 8.689, 9.362], [0.929, 5.877, 7.73], [10.278, 2.436, 5.703], [10.188, 9.726, 11.002], [7.044, 1.832, 7.058], [2.969, 2.561, 13.475], [3.044, 3.119, 23.805], [5.567, 1.395, 20.053], [1.795, 6.611, 25.392], [5.898, 4.866, 25.815], [4.217, 8.422, 22.13], [2.89, 10.171, 21.717], [0.649, 4.862, 25.818], [1.796, 3.114, 25.391], [1.64, 1.357, 22.066], [8.294, 3.113, 23.806], [4.18, 1.304, 22.159], [9.515, 2.922, 20.157], [9.707, 8.362, 24.287], [7.046, 3.114, 25.392], [2.731, 7.145, 12.947], [2.891, 3.056, 21.708], [0.651, 8.362, 25.812], [4.458, 8.366, 24.287], [5.573, 10.115, 24.002], [6.928, 4.924, 21.93], [5.501, 4.895, 20.562], [8.694, 2.626, 16.868], [0.651, 1.364, 25.814], [8.292, 6.617, 23.805], [9.456, 1.318, 22.164], [8.46, 5.308, 18.049], [5.494, 8.409, 20.473], [3.092, 4.867, 25.764], [8.292, 6.697, 21.686], [0.321, 6.61, 24.002], [4.488, 3.13, 20.481], [4.353, 6.619, 20.289], [1.747, 8.356, 21.594], [8.141, 10.068, 21.636], [9.442, 8.428, 22.14], [0.323, 3.114, 24.001], [3.042, 10.113, 23.804], [6.948, 8.328, 21.918], [9.708, 4.862, 24.288], [1.775, 0.976, 17.251], [6.671, 1.333, 18.329], [0.294, 1.344, 20.571], [1.716, 4.807, 21.687], [8.343, 1.367, 25.763], [1.794, 10.112, 25.389], [3.349, 10.128, 18.146], [1.721, 2.793, 19.931], [7.528, 0.218, 15.599], [9.708, 1.364, 24.288], [5.9, 1.364, 25.817], [7.044, 6.615, 25.39], [8.104, 3.165, 21.634], [3.093, 8.364, 25.762], [2.785, 6.564, 21.645], [3.092, 1.366, 25.757], [6.977, 1.417, 21.582], [8.34, 4.865, 25.76], [4.458, 4.865, 24.288], [9.433, 4.87, 22.063], [8.343, 8.364, 25.764], [8.292, 10.116, 23.806], [2.655, 2.988, 17.875], [5.572, 3.114, 24.003], [3.043, 6.614, 23.805], [5.901, 8.367, 25.814], [5.331, 7.487, 15.172], [0.319, 10.113, 24.002], [2.041, 8.553, 18.059], [4.46, 1.364, 24.286], [7.046, 10.114, 25.393], [5.572, 6.616, 24.0], [9.488, 10.278, 20.005], [1.778, 6.503, 19.724], [0.55, 5.267, 14.78], [0.25, 4.792, 19.905], [1.456, 1.052, 13.1], [4.136, 6.301, 10.805], [10.301, 3.659, 15.921], [6.847, 3.45, 19.854], [5.659, 0.818, 13.159], [7.642, 9.287, 12.996], [6.078, 7.011, 12.772], [6.848, 9.906, 19.967], [2.497, 5.131, 14.296], [3.634, 6.668, 17.919], [2.424, 3.498, 15.908], [1.964, 5.072, 11.73], [4.186, 4.916, 22.183], [3.561, 4.652, 18.461], [6.958, 6.675, 19.977], [7.984, 10.16, 17.811], [7.993, 0.761, 13.83], [4.309, 10.144, 20.196], [4.725, 8.463, 18.432], [2.821, 6.753, 15.825], [0.569, 8.432, 19.699], [4.701, 2.404, 14.694], [3.416, 8.668, 14.792], [5.973, 5.753, 17.903], [6.068, 5.512, 10.725], [7.231, 5.459, 14.629], [7.005, 3.532, 17.583], [5.454, 9.288, 11.505], [7.774, 7.99, 17.836], [9.638, 6.75, 20.108], [1.719, 10.409, 19.938], [10.288, 10.181, 12.552]]}, "structure_after_r2SCAN": {"cell_angstrom": [10.5, 10.5, 31.0], "elements": "Si O Si O Si O Si Si O O O Si O Si O O O Si O O O O Si O Si O O O O Si O O O O O O Si Si Si Si Si O O O O O Si O O O O O O O O O Si O O O Si Si O O O Si O Si O O Si Si O O Hf Hf O O Hf O Hf O O O O Hf Hf O Hf O Hf O O Hf O O O O O Hf O Hf O O O O Hf O O O O Hf O O Hf O O Hf Hf O O Hf O Hf Hf O Hf O O O Hf O O O Hf O O O O O O Hf Hf O O O O Ce Ce O Ce O O O O O Ce Ce O O O O O Ce Ce O O O Ce Ce Ce O Ce O Ce O O O O O", "tags": "010100001111110111111101100110010010111010000111100000100001010011010010121221122121122112221112211121211111221211112211122212121221221222121222111111111111111111111111111111111111", "positions_angstrom": [[3.743, 9.258, 7.28], [4.352, 10.478, 15.804], [0.996, 9.025, 6.438], [4.244, 1.121, 10.694], [5.669, 6.847, 7.446], [3.729, 0.395, 7.493], [1.188, 6.043, 6.119], [9.689, 3.949, 5.887], [10.362, 10.09, 16.772], [0.774, 2.702, 11.801], [6.744, 2.99, 14.373], [8.616, 0.311, 8.882], [1.704, 7.34, 10.221], [1.38, 3.807, 10.812], [6.398, 7.084, 8.871], [9.063, 3.407, 13.828], [1.77, 9.964, 14.791], [7.65, 4.175, 13.665], [0.245, 4.445, 9.854], [8.298, 9.183, 8.572], [5.058, 3.68, 10.861], [9.778, 8.297, 10.386], [3.985, 4.706, 6.24], [0.318, 1.452, 14.815], [4.936, 0.222, 11.874], [5.349, 4.508, 5.314], [6.988, 3.467, 7.148], [3.705, 10.237, 12.858], [4.17, 1.694, 18.358], [10.188, 5.199, 8.553], [9.614, 4.097, 7.515], [9.092, 0.334, 10.428], [8.946, 6.193, 8.838], [3.477, 3.138, 6.479], [5.004, 3.123, 16.404], [4.702, 2.614, 8.56], [5.94, 6.352, 14.239], [6.835, 8.473, 12.012], [4.15, 2.634, 10.08], [4.295, 1.884, 7.176], [0.976, 0.38, 15.911], [2.595, 9.152, 6.13], [4.532, 5.652, 7.49], [8.241, 4.316, 5.182], [0.747, 9.041, 8.049], [2.589, 3.091, 9.992], [2.663, 6.612, 11.303], [7.553, 7.557, 10.858], [1.026, 4.079, 17.528], [8.18, 1.117, 6.144], [0.695, 7.567, 5.772], [9.844, 1.242, 8.153], [0.072, 10.287, 5.95], [0.232, 5.026, 5.301], [1.27, 9.898, 10.401], [2.716, 5.594, 5.715], [6.854, 4.629, 5.997], [5.634, 1.477, 6.363], [7.288, 1.22, 8.555], [7.344, 4.597, 12.138], [9.772, 1.103, 6.502], [7.727, 6.536, 17.866], [5.046, 8.304, 6.943], [3.22, 8.6, 8.673], [4.851, 5.211, 13.865], [8.456, 7.741, 9.464], [6.85, 6.189, 6.506], [1.727, 8.7, 9.334], [0.929, 5.877, 7.73], [10.278, 2.436, 5.703], [10.203, 9.744, 10.982], [7.044, 1.832, 7.058], [3.192, 2.457, 13.181], [3.552, 3.343, 23.347], [5.882, 1.709, 19.754], [2.303, 6.835, 24.933], [6.406, 5.089, 25.357], [4.703, 8.602, 21.692], [3.353, 10.368, 21.281], [1.156, 5.086, 25.36], [2.304, 3.337, 24.933], [2.134, 1.569, 21.624], [8.801, 3.336, 23.347], [4.686, 1.594, 21.649], [9.98, 3.138, 19.75], [10.215, 8.585, 23.829], [7.553, 3.337, 24.934], [2.735, 7.265, 12.782], [3.346, 3.317, 21.267], [1.159, 8.586, 25.353], [4.966, 8.589, 23.829], [6.08, 10.339, 23.544], [7.45, 5.112, 21.476], [6.023, 5.133, 20.109], [8.899, 2.501, 16.667], [1.158, 1.587, 25.356], [8.8, 6.84, 23.346], [9.935, 1.526, 21.72], [8.719, 5.317, 17.441], [5.981, 8.581, 20.04], [3.599, 5.09, 25.305], [8.79, 6.877, 21.221], [0.829, 6.834, 23.544], [4.846, 3.473, 19.916], [4.816, 6.833, 19.835], [2.222, 8.609, 21.205], [8.639, 10.25, 21.194], [9.952, 8.617, 21.643], [0.831, 3.337, 23.543], [3.55, 10.336, 23.345], [7.428, 8.502, 21.49], [10.216, 5.085, 23.83], [2.026, 1.134, 16.913], [6.78, 1.402, 17.92], [0.762, 1.562, 20.138], [2.212, 5.054, 21.264], [8.85, 1.591, 25.305], [2.302, 10.336, 24.93], [3.808, 10.306, 17.793], [2.14, 3.032, 19.542], [7.684, 0.297, 15.275], [10.216, 1.588, 23.829], [6.408, 1.587, 25.358], [7.552, 6.838, 24.932], [8.579, 3.33, 21.185], [3.6, 8.587, 25.304], [3.279, 6.82, 21.224], [3.6, 1.589, 25.298], [7.45, 1.548, 21.125], [8.847, 5.088, 25.302], [4.966, 5.088, 23.83], [9.948, 5.1, 21.597], [8.851, 8.588, 25.305], [8.8, 10.339, 23.348], [2.997, 3.126, 17.488], [6.079, 3.338, 23.545], [3.55, 6.838, 23.346], [6.408, 8.59, 25.356], [5.436, 7.428, 15.314], [0.827, 10.336, 23.543], [2.543, 8.758, 17.535], [4.968, 1.587, 23.828], [7.554, 10.338, 24.934], [6.079, 6.839, 23.542], [9.985, 10.49, 19.59], [2.22, 6.821, 19.353], [0.646, 5.205, 14.472], [0.761, 5.016, 19.499], [1.685, 1.048, 12.851], [4.142, 6.428, 10.711], [10.464, 3.68, 15.709], [7.245, 3.531, 19.461], [5.993, 1.067, 12.779], [7.811, 9.421, 12.819], [6.13, 7.223, 12.822], [7.44, 9.945, 19.487], [2.64, 5.133, 14.068], [4.024, 6.878, 17.523], [2.53, 3.454, 15.495], [2.032, 5.098, 11.615], [4.7, 5.145, 21.73], [3.576, 4.949, 17.973], [7.445, 6.806, 19.525], [8.227, 10.245, 17.377], [8.286, 0.95, 13.553], [4.841, 10.322, 19.836], [5.193, 8.721, 17.997], [2.861, 6.864, 15.502], [0.977, 8.657, 19.299], [4.741, 2.046, 14.658], [3.519, 8.66, 14.588], [6.256, 5.73, 17.715], [6.02, 5.564, 10.746], [7.328, 5.523, 14.592], [7.166, 3.503, 17.131], [5.671, 9.381, 11.304], [8.011, 8.016, 17.3], [10.074, 6.937, 19.579], [2.194, 10.577, 19.511], [10.348, 10.251, 12.51]]}, "run_times": ["melt and quench of 2 cells with the learned potential PET-MAD, 64 runs (180 atoms): 2,544 to 5,465 s each on 4 vCPUs (AMD EPYC, Intel Xeon).", "r²SCAN relaxation, 127 runs (180 atoms): 558 to 12,392 s each on 16 vCPUs (AMD EPYC, Intel Xeon).", "HSE06 single point, 4 runs (180 atoms): 775 to 987 s each on 16 vCPUs (AMD EPYC, Intel Xeon)."]}